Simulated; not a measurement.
{"series": "Responses to fields and strains: Al0.67Sc0.33N with n La on cation sites, in a cell of 48 formula units, as a film at +3% strain", "what_changes": "the number n", "about": "These values are gathered from the members' own records, and the series may have further members that aren't given here. A pair of members is compared in the methods that have both. The methods disagree on it if two put it in opposite orders, each by more than any stated margin, and it's otherwise too close to tell if one is within that margin. Signs are counted likewise. A percentage is null where the mean size is within the margin. Agreement between methods doesn't show that they're right.", "quantities": [{"quantity": "the wurtzite phase's static permittivity along c", "methods_and_checks": ["DFT, for one domain at 0 K, from structures that the learned potential PET-MAD proposed. Each functional has its own relaxations. Against measurements, the static permittivity of stress-free cells in r²SCAN+rVV10 had errors of −35 to +15% (9 values) in AlN and its alloys."], "members": [{"member": "n = 0 (Al32Sc16N48)", "r²SCAN+rVV10": 16.32, "r²SCAN": 16.09, "PBEsol": 18.51, "LDA": 18.62}, {"member": "n = 4 (Al28Sc16La4N48)", "r²SCAN+rVV10": 17.97, "r²SCAN": 18.04, "PBEsol": 19.4, "LDA": 18.92}, {"member": "n = 8 (Al24Sc16La8N48)", "r²SCAN+rVV10": 18.43, "r²SCAN": 18.55, "PBEsol": 19.99, "LDA": 19.59}], "agreement": {"margin": 0.05, "all methods": {"on_each_member's_sign": {"agree": 3, "disagree": 0}, "on_each_pair's_order": {"agree": 3, "disagree": 0}}, "r²SCAN against r²SCAN+rVV10": {"on_each_member's_sign": {"agree": 3, "disagree": 0}, "on_each_pair's_order": {"agree": 3, "disagree": 0}, "mean_difference": -0.0133, "mean_absolute_difference_as_percent_of_the_mean_size": 0.8, "mean_absolute_difference_in_changes_between_members_as_percent_of_their_mean_size": 16.6}, "PBEsol against r²SCAN+rVV10": {"on_each_member's_sign": {"agree": 3, "disagree": 0}, "on_each_pair's_order": {"agree": 3, "disagree": 0}, "mean_difference": 1.73, "mean_absolute_difference_as_percent_of_the_mean_size": 9.8, "mean_absolute_difference_in_changes_between_members_as_percent_of_their_mean_size": 36.0}, "LDA against r²SCAN+rVV10": {"on_each_member's_sign": {"agree": 3, "disagree": 0}, "on_each_pair's_order": {"agree": 3, "disagree": 0}, "mean_difference": 1.47, "mean_absolute_difference_as_percent_of_the_mean_size": 8.4, "mean_absolute_difference_in_changes_between_members_as_percent_of_their_mean_size": 64.0}}}, {"quantity": "the wurtzite phase's e33, in C/m²", "methods_and_checks": ["DFT, for one domain at 0 K, from structures that the learned potential PET-MAD proposed. Each functional has its own relaxations. Against measurements, the constants e of stress-free cells in r²SCAN+rVV10 had errors of −13 to +24% (14 values) in AlN and its alloys."], "members": [{"member": "n = 0 (Al32Sc16N48)", "r²SCAN+rVV10": 3.72, "r²SCAN": 3.57, "PBEsol": 4.19, "LDA": 4.47}, {"member": "n = 4 (Al28Sc16La4N48)", "r²SCAN+rVV10": 3.27, "r²SCAN": 3.24, "PBEsol": 3.41, "LDA": 3.45}, {"member": "n = 8 (Al24Sc16La8N48)", "r²SCAN+rVV10": 2.64, "r²SCAN": 2.55, "PBEsol": 2.9, "LDA": 3.01}], "agreement": {"margin": 0.015, "all methods": {"on_each_member's_sign": {"agree": 3, "disagree": 0}, "on_each_pair's_order": {"agree": 3, "disagree": 0}}, "r²SCAN against r²SCAN+rVV10": {"on_each_member's_sign": {"agree": 3, "disagree": 0}, "on_each_pair's_order": {"agree": 3, "disagree": 0}, "mean_difference": -0.09, "mean_absolute_difference_as_percent_of_the_mean_size": 2.8, "mean_absolute_difference_in_changes_between_members_as_percent_of_their_mean_size": 11.1}, "PBEsol against r²SCAN+rVV10": {"on_each_member's_sign": {"agree": 3, "disagree": 0}, "on_each_pair's_order": {"agree": 3, "disagree": 0}, "mean_difference": 0.29, "mean_absolute_difference_as_percent_of_the_mean_size": 9.0, "mean_absolute_difference_in_changes_between_members_as_percent_of_their_mean_size": 30.6}, "LDA against r²SCAN+rVV10": {"on_each_member's_sign": {"agree": 3, "disagree": 0}, "on_each_pair's_order": {"agree": 3, "disagree": 0}, "mean_difference": 0.433, "mean_absolute_difference_as_percent_of_the_mean_size": 13.5, "mean_absolute_difference_in_changes_between_members_as_percent_of_their_mean_size": 52.8}}}, {"quantity": "the wurtzite phase's d33 with its plane clamped, in pm/V", "methods_and_checks": ["DFT, for one domain at 0 K, from structures that the learned potential PET-MAD proposed. Each functional has its own relaxations. Against measurements, the constants d of stress-free cells in r²SCAN+rVV10 had errors of −22 to +28% (9 values) in AlN and its alloys."], "members": [{"member": "n = 0 (Al32Sc16N48)", "r²SCAN+rVV10": 26.72, "r²SCAN": 24.74, "PBEsol": 38.61, "LDA": 42.5}, {"member": "n = 4 (Al28Sc16La4N48)", "r²SCAN+rVV10": 20.18, "r²SCAN": 20.19, "PBEsol": 23.17, "LDA": 22.03}, {"member": "n = 8 (Al24Sc16La8N48)", "r²SCAN+rVV10": 15.69, "r²SCAN": 15.04, "PBEsol": 19.58, "LDA": 19.74}], "agreement": {"margin": 0.05, "all methods": {"on_each_member's_sign": {"agree": 3, "disagree": 0}, "on_each_pair's_order": {"agree": 3, "disagree": 0}}, "r²SCAN against r²SCAN+rVV10": {"on_each_member's_sign": {"agree": 3, "disagree": 0}, "on_each_pair's_order": {"agree": 3, "disagree": 0}, "mean_difference": -0.873, "mean_absolute_difference_as_percent_of_the_mean_size": 4.2, "mean_absolute_difference_in_changes_between_members_as_percent_of_their_mean_size": 18.0}, "PBEsol against r²SCAN+rVV10": {"on_each_member's_sign": {"agree": 3, "disagree": 0}, "on_each_pair's_order": {"agree": 3, "disagree": 0}, "mean_difference": 6.26, "mean_absolute_difference_as_percent_of_the_mean_size": 30.0, "mean_absolute_difference_in_changes_between_members_as_percent_of_their_mean_size": 80.7}, "LDA against r²SCAN+rVV10": {"on_each_member's_sign": {"agree": 3, "disagree": 0}, "on_each_pair's_order": {"agree": 3, "disagree": 0}, "mean_difference": 7.23, "mean_absolute_difference_as_percent_of_the_mean_size": 34.6, "mean_absolute_difference_in_changes_between_members_as_percent_of_their_mean_size": 126.3}}}, {"quantity": "the wurtzite phase's thickness coupling kt², in %", "methods_and_checks": ["DFT, for one domain at 0 K, from structures that the learned potential PET-MAD proposed. Each functional has its own relaxations. Against measurements, the coupling of stress-free cells in r²SCAN+rVV10 had errors of −4 to +94% (7 values) in AlN and its alloys."], "members": [{"member": "n = 0 (Al32Sc16N48)", "r²SCAN+rVV10": 40.8, "r²SCAN": 38.2, "PBEsol": 49.7, "LDA": 53.5}, {"member": "n = 4 (Al28Sc16La4N48)", "r²SCAN+rVV10": 29.3, "r²SCAN": 29.1, "PBEsol": 31.5, "LDA": 31.2}, {"member": "n = 8 (Al24Sc16La8N48)", "r²SCAN+rVV10": 20.2, "r²SCAN": 18.9, "PBEsol": 24.3, "LDA": 25.5}], "agreement": {"margin": 0.15, "all methods": {"on_each_member's_sign": {"agree": 3, "disagree": 0}, "on_each_pair's_order": {"agree": 3, "disagree": 0}}, "r²SCAN against r²SCAN+rVV10": {"on_each_member's_sign": {"agree": 3, "disagree": 0}, "on_each_pair's_order": {"agree": 3, "disagree": 0}, "mean_difference": -1.37, "mean_absolute_difference_as_percent_of_the_mean_size": 4.5, "mean_absolute_difference_in_changes_between_members_as_percent_of_their_mean_size": 11.7}, "PBEsol against r²SCAN+rVV10": {"on_each_member's_sign": {"agree": 3, "disagree": 0}, "on_each_pair's_order": {"agree": 3, "disagree": 0}, "mean_difference": 5.07, "mean_absolute_difference_as_percent_of_the_mean_size": 16.8, "mean_absolute_difference_in_changes_between_members_as_percent_of_their_mean_size": 32.5}, "LDA against r²SCAN+rVV10": {"on_each_member's_sign": {"agree": 3, "disagree": 0}, "on_each_pair's_order": {"agree": 3, "disagree": 0}, "mean_difference": 6.63, "mean_absolute_difference_as_percent_of_the_mean_size": 22.0, "mean_absolute_difference_in_changes_between_members_as_percent_of_their_mean_size": 52.4}}}, {"quantity": "the wurtzite phase's C33, in GPa", "methods_and_checks": ["DFT, for one domain at 0 K, from structures that the learned potential PET-MAD proposed. Each functional has its own relaxations. Against measurements, the stiffness of stress-free cells in r²SCAN+rVV10 had errors of −16 to +14% (19 values) in AlN and its alloys."], "members": [{"member": "n = 0 (Al32Sc16N48)", "r²SCAN+rVV10": 139.0, "r²SCAN": 144.0, "PBEsol": 109.0, "LDA": 105.0}, {"member": "n = 4 (Al28Sc16La4N48)", "r²SCAN+rVV10": 162.0, "r²SCAN": 161.0, "PBEsol": 147.0, "LDA": 156.0}, {"member": "n = 8 (Al24Sc16La8N48)", "r²SCAN+rVV10": 168.0, "r²SCAN": 170.0, "PBEsol": 148.0, "LDA": 153.0}], "agreement": {"margin": 1.5, "all methods": {"on_each_member's_sign": {"agree": 3, "disagree": 0}, "on_each_pair's_order": {"agree": 2, "disagree": 1}}, "r²SCAN against r²SCAN+rVV10": {"on_each_member's_sign": {"agree": 3, "disagree": 0}, "on_each_pair's_order": {"agree": 3, "disagree": 0}, "mean_difference": 2.0, "mean_absolute_difference_as_percent_of_the_mean_size": 1.7, "mean_absolute_difference_in_changes_between_members_as_percent_of_their_mean_size": 20.7}, "PBEsol against r²SCAN+rVV10": {"on_each_member's_sign": {"agree": 3, "disagree": 0}, "on_each_pair's_order": {"agree": 2, "disagree": 0, "too_close_to_tell": 1}, "mean_difference": -21.7, "mean_absolute_difference_as_percent_of_the_mean_size": 13.9, "mean_absolute_difference_in_changes_between_members_as_percent_of_their_mean_size": 51.7}, "LDA against r²SCAN+rVV10": {"on_each_member's_sign": {"agree": 3, "disagree": 0}, "on_each_pair's_order": {"agree": 2, "disagree": 1}, "mean_difference": -18.3, "mean_absolute_difference_as_percent_of_the_mean_size": 11.7, "mean_absolute_difference_in_changes_between_members_as_percent_of_their_mean_size": 96.6}}}]}